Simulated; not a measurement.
{"formula": "ZrOsAs", "space_group": "P-62m", "property": "electric field gradients and quadrupole couplings", "method": {"name": "r²SCAN", "program": "dft", "known_error": "These runs use's own PAW data, which differ from the ground state's."}, "notes": ["The gradients are for atoms at rest. Vzz is the tensor's principal value of largest size. A coupling is the size of eQVzz/h, for the isotope's tabulated quadrupole moment Q (Stone, IAEA, INDC(NDS)-0833, 2021). A site's number counts its element's sites in the structure's order.", "Spin–orbit coupling is left out, which can move the gradients at and beside Os. In our tests it moved some heavy elements' by next to nothing, and Bi's in Bi₂Se₃ by over half.", "We haven't compared a gradient at Os with measurement, so the known error doesn't cover it."], "caution": "Some of these results are doubtful; see the notes after them.", "structure": {"cell": {"a": 6.571, "c": 3.98}, "sites": [["Zr", "3f", 0.4193, 0, 0], ["Os", "3g", 0.7552, 0, 0.5], ["As", "1a", 0, 0, 0], ["As", "2d", "1/3", "2/3", 0.5]], "relaxed_in": "r²SCAN", "starting_structure": "a calculated one from the Materials Project"}, "values": {"sites": {"Zr": {"Vzz_1e21_V_per_m2": -4.8, "asymmetry": 0.56, "isotope": "91Zr", "quadrupole_coupling_size_MHz": 20.4, "highest_NQR_line_MHz": 5.81}, "Os": {"Vzz_1e21_V_per_m2": 1.44, "asymmetry": 0.83, "Vzz_axis": "at right angles to c", "isotope": "189Os", "quadrupole_coupling_size_MHz": 29.8, "highest_NQR_line_MHz": 16.5}, "As1": {"Vzz_1e21_V_per_m2": -0.34, "asymmetry": 0.0, "isotope": "75As", "quadrupole_coupling_size_MHz": 2.56, "highest_NQR_line_MHz": 1.28}, "As2": {"Vzz_1e21_V_per_m2": -2.77, "asymmetry": 0.0, "isotope": "75As", "quadrupole_coupling_size_MHz": 20.8, "highest_NQR_line_MHz": 10.4}}}, "ground_state": {"method": "r²SCAN", "program": "dft", "energy_above_hull_meV_per_atom": 171, "magnetic_order": "none"}, "notes_on_the_results": {"notes": ["At Os, a coarser mesh of k-points changes the gradient by 12%.", "By Löwdin's projections in the DFT code, Os's d orbitals hold 7.23 electrons, and dxy + dx²−y² − (dxz + dyz)/2 − dz² is +0.19, with z along the axis of Vzz. These counts move charge from anions to cations, so they compare only between sites with like neighbours, and to about 0.03 electron. A positive imbalance makes Vzz more positive, but uneven p orbitals, which aren't counted, often outweigh it.", "At Zr, As1 and As2, a coarser mesh of k-points may change the gradient by up to a quarter, or by 0.04 × 10²¹ V/m² where it is small.", "Where the asymmetry is near 1, Vzz's sign and axis say little."]}, "run_times": {"this_property": ["r²SCAN single point with electric field gradients (9 atoms, 3,549 k-points): 2.1 min on 4 vCPUs (Intel Xeon).", "r²SCAN single point with electric field gradients on a coarser k-mesh as a check (9 atoms, 1,600 k-points): 54 s on 4 vCPUs (Intel Xeon).", "r²SCAN single point (9 atoms, 832 k-points): 29 s on 4 vCPUs (AMD EPYC).", "Together these used 14 vCPU-minutes."]}}